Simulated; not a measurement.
{"material": "amorphous Hf₀.₆Si₀.₄O₂ on 4H-SiC", "family": "amorphous insulators on GaN and silicon carbide", "design": {"channel": "4H-SiC", "host": "Hf", "guest": "Si", "share": 0.4, "nitrogen": 0}, "what": "one periodic stack of amorphous Hf₀.₆Si₀.₄O₂ and 4H-SiC(0001), with two interfaces", "formula": "Hf20C120H24O78Si133", "method": "Quenched from the melt with the learned potential PET-MAD, and partly relaxed in r²SCAN with the channel's inner planes held. The barriers use this stack's line-up, HSE06 edges for the channel, and dielectric-dependent PBE0 edges for the vibrating glass. The channel is two mirrored halves, whose backs are capped with hydrogen and face each other across a gap.", "check_against_measurements": {"summary": "Barriers for holes were compared with 18 photoemission values from three groups, mostly of simple oxides on GaN. A change of insulator within one group's values was 0.63 eV off, against 1.03 eV for predicting no change, but among the metal oxides alone it was hardly better than predicting no change. Barriers for electrons failed the same check (1.6 eV off, no better than no change), and oxynitrides, the interface's own dipole and the other properties are unchecked.", "properties": {"barrier for holes": {"bar": "missed, with an error in a change of 0.63 eV, where 0.5 was allowed and predicting no change gives 1.03", "least_change_taken_as_resolved": "0.65 eV"}}, "failed": {"barrier for electrons": "an error in a change of 1.63 eV, against a bar of 0.50 and 1.60 for predicting no change"}}, "caveats": ["The hybrid's gaps of these glasses can miss those of real films by about 2 eV either way. Silica's is 9.9 eV against a measured 8.9 (Afanas'ev and Stesmans, 2000), and MgO's barriers on GaN are 2.3 eV for holes and 0.1 for electrons, against a measured 1.2 and 2.8 (Supardan and colleagues, 2019)."], "caution": "Some of these results are doubtful; see the notes after them.", "against_photoemission": "This very pair wasn't compared. In the check's HfO₂ on 4H-SiC, the insulator's conduction edge over the channel's valence edge is 0.23 eV above one group's measured value, and the barrier for holes is 0.57 eV above one group's measured value. This design may miss by another amount.", "quench_ps": 13.8, "barriers_ev": {"electrons": 1.187, "holes": 3.053}, "r2scan_gap_at_one_k_point_ev": 2.14, "largest_force_left_ev_angstrom": 0.064, "structure_from_learned_potential": {"lattice_angstrom": [[9.228, 5.328, 0.0], [-9.228, 5.328, 0.0], [0.0, 0.0, 45.519]], "sites_fractional": [["Si", 0.0028, 0.5022, 0.6038], ["Si", 0.1642, 0.8359, 0.6052], ["Si", 0.0007, 0.0054, 0.6002], ["Si", 0.1662, 0.3326, 0.6035], ["Si", 0.3457, 0.6743, 0.6048], ["Si", 0.3335, 0.1686, 0.6024], ["Si", 0.5027, 0.5004, 0.6015], ["Si", 0.6718, 0.8386, 0.5992], ["Si", 0.4984, 0.0014, 0.5998], ["Si", 0.6675, 0.3341, 0.6037], ["Si", 0.8346, 0.6713, 0.6031], ["Si", 0.8335, 0.1687, 0.601], ["C", 0.1725, 0.6708, 0.5914], ["C", 0.3295, 0.0, 0.5886], ["C", 0.1693, 0.1712, 0.5876], ["C", 0.3335, 0.5018, 0.5901], ["C", 0.5023, 0.8355, 0.5872], ["C", 0.5018, 0.333, 0.5884], ["C", 0.6687, 0.6686, 0.5876], ["C", 0.8355, 0.0047, 0.5866], ["C", 0.6676, 0.1697, 0.5877], ["C", 0.8353, 0.5026, 0.5898], ["C", 0.0006, 0.8359, 0.5887], ["C", 0.0023, 0.336, 0.5887], ["Si", 0.1682, 0.6677, 0.5482], ["Si", 0.3316, 0.9996, 0.5471], ["Si", 0.1675, 0.168, 0.5466], ["Si", 0.3327, 0.5003, 0.5476], ["Si", 0.4996, 0.8329, 0.5463], ["Si", 0.5004, 0.3329, 0.547], ["Si", 0.6673, 0.6666, 0.5465], ["Si", 0.8337, 0.0009, 0.5459], ["Si", 0.6669, 0.1678, 0.5466], ["Si", 0.8335, 0.5002, 0.5476], ["Si", 0.0003, 0.8334, 0.5471], ["Si", 0.0007, 0.334, 0.5471], ["C", 0.1667, 0.5, 0.533], ["C", 0.3333, 0.8333, 0.533], ["C", 0.1667, 1.0, 0.533], ["C", 0.3333, 0.3333, 0.533], ["C", 0.5, 0.6667, 0.533], ["C", 0.5, 0.1667, 0.533], ["C", 0.6667, 0.5, 0.533], ["C", 0.8333, 0.8333, 0.533], ["C", 0.6667, 1.0, 0.533], ["C", 0.8333, 0.3333, 0.533], ["C", 0.0, 0.6667, 0.533], ["C", 0.0, 0.1667, 0.533], ["Si", 0.1667, 0.5, 0.4914], ["Si", 0.3333, 0.8333, 0.4914], ["Si", 0.1667, 1.0, 0.4914], ["Si", 0.3333, 0.3333, 0.4914], ["Si", 0.5, 0.6667, 0.4914], ["Si", 0.5, 0.1667, 0.4914], ["Si", 0.6667, 0.5, 0.4914], ["Si", 0.8333, 0.8333, 0.4914], ["Si", 0.6667, 1.0, 0.4914], ["Si", 0.8333, 0.3333, 0.4914], ["Si", 0.0, 0.6667, 0.4914], ["Si", 0.0, 0.1667, 0.4914], ["C", 0.1667, 0.6667, 0.4776], ["C", 0.3333, 0.0, 0.4776], ["C", 0.1667, 0.1667, 0.4776], ["C", 0.3333, 0.5, 0.4776], ["C", 0.5, 0.8333, 0.4776], ["C", 0.5, 0.3333, 0.4776], ["C", 0.6667, 0.6667, 0.4776], ["C", 0.8333, 0.0, 0.4776], ["C", 0.6667, 0.1667, 0.4776], ["C", 0.8333, 0.5, 0.4776], ["C", 0.0, 0.8333, 0.4776], ["C", 0.0, 0.3333, 0.4776], ["Si", 0.1667, 0.6667, 0.4361], ["Si", 0.3333, 0.0, 0.4361], ["Si", 0.1667, 0.1667, 0.4361], ["Si", 0.3333, 0.5, 0.4361], ["Si", 0.5, 0.8333, 0.4361], ["Si", 0.5, 0.3333, 0.4361], ["Si", 0.6667, 0.6667, 0.4361], ["Si", 0.8333, 0.0, 0.4361], ["Si", 0.6667, 0.1667, 0.4361], ["Si", 0.8333, 0.5, 0.4361], ["Si", 0.0, 0.8333, 0.4361], ["Si", 0.0, 0.3333, 0.4361], ["C", 1.0, 0.5, 0.4224], ["C", 0.1667, 0.8333, 0.4224], ["C", 0.0, 0.0, 0.4224], ["C", 0.1667, 0.3333, 0.4224], ["C", 0.3333, 0.6667, 0.4224], ["C", 0.3333, 0.1667, 0.4224], ["C", 0.5, 0.5, 0.4224], ["C", 0.6667, 0.8333, 0.4224], ["C", 0.5, 1.0, 0.4224], ["C", 0.6667, 0.3333, 0.4224], ["C", 0.8333, 0.6667, 0.4224], ["C", 0.8333, 0.1667, 0.4224], ["Si", 1.0, 0.5, 0.3808], ["Si", 0.1667, 0.8333, 0.3808], ["Si", 0.0, 0.0, 0.3808], ["Si", 0.1667, 0.3333, 0.3808], ["Si", 0.3333, 0.6667, 0.3808], ["Si", 0.3333, 0.1667, 0.3808], ["Si", 0.5, 0.5, 0.3808], ["Si", 0.6667, 0.8333, 0.3808], ["Si", 0.5, 1.0, 0.3808], ["Si", 0.6667, 0.3333, 0.3808], ["Si", 0.8333, 0.6667, 0.3808], ["Si", 0.8333, 0.1667, 0.3808], ["C", 0.1667, 0.6667, 0.3669], ["C", 0.3333, 0.0, 0.3669], ["C", 0.1667, 0.1667, 0.3669], ["C", 0.3333, 0.5, 0.3669], ["C", 0.5, 0.8333, 0.3669], ["C", 0.5, 0.3333, 0.3669], ["C", 0.6667, 0.6667, 0.3669], ["C", 0.8333, 0.0, 0.3669], ["C", 0.6667, 0.1667, 0.3669], ["C", 0.8333, 0.5, 0.3669], ["C", 0.0, 0.8333, 0.3669], ["C", 0.0, 0.3333, 0.3669], ["H", 0.1667, 0.6667, 0.3434], ["H", 0.3333, 0.0, 0.3434], ["H", 0.1667, 0.1667, 0.3434], ["H", 0.3333, 0.5, 0.3434], ["H", 0.5, 0.8333, 0.3434], ["H", 0.5, 0.3333, 0.3434], ["H", 0.6667, 0.6667, 0.3434], ["H", 0.8333, 0.0, 0.3434], ["H", 0.6667, 0.1667, 0.3434], ["H", 0.8333, 0.5, 0.3434], ["H", 0.0, 0.8333, 0.3434], ["H", 0.0, 0.3333, 0.3434], ["Si", 0.9954, 0.5004, 0.9993], ["Si", 0.1671, 0.834, 0.9999], ["Si", 0.0085, 0.0028, 0.9987], ["Si", 0.1644, 0.3371, 0.9998], ["Si", 0.331, 0.6647, 0.0008], ["Si", 0.3372, 0.1767, 0.0018], ["Si", 0.4986, 0.4983, 0.9997], ["Si", 0.6631, 0.8392, 0.9985], ["Si", 0.4934, 0.9984, 0.0008], ["Si", 0.6687, 0.3317, 0.0012], ["Si", 0.831, 0.6674, 0.0003], ["Si", 0.8308, 0.165, 0.9989], ["C", 0.1648, 0.6664, 0.0134], ["C", 0.3303, 0.0042, 0.0141], ["C", 0.1678, 0.1718, 0.0138], ["C", 0.3331, 0.5, 0.014], ["C", 0.497, 0.8332, 0.014], ["C", 0.5039, 0.3369, 0.0147], ["C", 0.6634, 0.6702, 0.012], ["C", 0.8362, 0.0003, 0.012], ["C", 0.6646, 0.1629, 0.0138], ["C", 0.832, 0.5014, 0.0146], ["C", 0.0001, 0.8334, 0.0133], ["C", 0.9956, 0.3332, 0.013], ["Si", 0.166, 0.6665, 0.0551], ["Si", 0.3326, 0.0007, 0.0555], ["Si", 0.1666, 0.1675, 0.0553], ["Si", 0.3334, 0.4999, 0.0553], ["Si", 0.4998, 0.8332, 0.0554], ["Si", 0.5008, 0.3341, 0.0558], ["Si", 0.6658, 0.6676, 0.0547], ["Si", 0.834, 0.9999, 0.0545], ["Si", 0.6666, 0.1659, 0.0553], ["Si", 0.8334, 0.5004, 0.0555], ["Si", 0.0001, 0.8333, 0.055], ["Si", 0.9988, 0.3331, 0.0549], ["C", 0.1667, 0.5, 0.069], ["C", 0.3333, 0.8333, 0.069], ["C", 0.1667, 1.0, 0.069], ["C", 0.3333, 0.3333, 0.069], ["C", 0.5, 0.6667, 0.069], ["C", 0.5, 0.1667, 0.069], ["C", 0.6667, 0.5, 0.069], ["C", 0.8333, 0.8333, 0.069], ["C", 0.6667, 1.0, 0.069], ["C", 0.8333, 0.3333, 0.069], ["C", 0.0, 0.6667, 0.069], ["C", 0.0, 0.1667, 0.069], ["Si", 0.1667, 0.5, 0.1106], ["Si", 0.3333, 0.8333, 0.1106], ["Si", 0.1667, 1.0, 0.1106], ["Si", 0.3333, 0.3333, 0.1106], ["Si", 0.5, 0.6667, 0.1106], ["Si", 0.5, 0.1667, 0.1106], ["Si", 0.6667, 0.5, 0.1106], ["Si", 0.8333, 0.8333, 0.1106], ["Si", 0.6667, 1.0, 0.1106], ["Si", 0.8333, 0.3333, 0.1106], ["Si", 0.0, 0.6667, 0.1106], ["Si", 0.0, 0.1667, 0.1106], ["C", 0.1667, 0.6667, 0.1245], ["C", 0.3333, 0.0, 0.1245], ["C", 0.1667, 0.1667, 0.1245], ["C", 0.3333, 0.5, 0.1245], ["C", 0.5, 0.8333, 0.1245], ["C", 0.5, 0.3333, 0.1245], ["C", 0.6667, 0.6667, 0.1245], ["C", 0.8333, 0.0, 0.1245], ["C", 0.6667, 0.1667, 0.1245], ["C", 0.8333, 0.5, 0.1245], ["C", 0.0, 0.8333, 0.1245], ["C", 0.0, 0.3333, 0.1245], ["Si", 0.1667, 0.6667, 0.166], ["Si", 0.3333, 0.0, 0.166], ["Si", 0.1667, 0.1667, 0.166], ["Si", 0.3333, 0.5, 0.166], ["Si", 0.5, 0.8333, 0.166], ["Si", 0.5, 0.3333, 0.166], ["Si", 0.6667, 0.6667, 0.166], ["Si", 0.8333, 0.0, 0.166], ["Si", 0.6667, 0.1667, 0.166], ["Si", 0.8333, 0.5, 0.166], ["Si", 0.0, 0.8333, 0.166], ["Si", 0.0, 0.3333, 0.166], ["C", 1.0, 0.5, 0.1797], ["C", 0.1667, 0.8333, 0.1797], ["C", 0.0, 0.0, 0.1797], ["C", 0.1667, 0.3333, 0.1797], ["C", 0.3333, 0.6667, 0.1797], ["C", 0.3333, 0.1667, 0.1797], ["C", 0.5, 0.5, 0.1797], ["C", 0.6667, 0.8333, 0.1797], ["C", 0.5, 1.0, 0.1797], ["C", 0.6667, 0.3333, 0.1797], ["C", 0.8333, 0.6667, 0.1797], ["C", 0.8333, 0.1667, 0.1797], ["Si", 1.0, 0.5, 0.2213], ["Si", 0.1667, 0.8333, 0.2213], ["Si", 0.0, 0.0, 0.2213], ["Si", 0.1667, 0.3333, 0.2213], ["Si", 0.3333, 0.6667, 0.2213], ["Si", 0.3333, 0.1667, 0.2213], ["Si", 0.5, 0.5, 0.2213], ["Si", 0.6667, 0.8333, 0.2213], ["Si", 0.5, 1.0, 0.2213], ["Si", 0.6667, 0.3333, 0.2213], ["Si", 0.8333, 0.6667, 0.2213], ["Si", 0.8333, 0.1667, 0.2213], ["C", 0.1667, 0.6667, 0.2351], ["C", 0.3333, 0.0, 0.2351], ["C", 0.1667, 0.1667, 0.2351], ["C", 0.3333, 0.5, 0.2351], ["C", 0.5, 0.8333, 0.2351], ["C", 0.5, 0.3333, 0.2351], ["C", 0.6667, 0.6667, 0.2351], ["C", 0.8333, 0.0, 0.2351], ["C", 0.6667, 0.1667, 0.2351], ["C", 0.8333, 0.5, 0.2351], ["C", 0.0, 0.8333, 0.2351], ["C", 0.0, 0.3333, 0.2351], ["H", 0.1667, 0.6667, 0.2586], ["H", 0.3333, 0.0, 0.2586], ["H", 0.1667, 0.1667, 0.2586], ["H", 0.3333, 0.5, 0.2586], ["H", 0.5, 0.8333, 0.2586], ["H", 0.5, 0.3333, 0.2586], ["H", 0.6667, 0.6667, 0.2586], ["H", 0.8333, 0.0, 0.2586], ["H", 0.6667, 0.1667, 0.2586], ["H", 0.8333, 0.5, 0.2586], ["H", 0.0, 0.8333, 0.2586], ["H", 0.0, 0.3333, 0.2586], ["O", 0.0686, 0.918, 0.9063], ["Si", 0.3198, 0.3861, 0.8011], ["O", 0.8298, 0.1719, 0.6372], ["O", 0.9401, 0.4308, 0.8044], ["Si", 0.4575, 0.9263, 0.7699], ["O", 0.2937, 0.32, 0.7679], ["O", 0.6764, 0.3303, 0.9656], ["O", 0.2741, 0.182, 0.7079], ["O", 0.0309, 0.3086, 0.7508], ["O", 0.0673, 0.375, 0.9013], ["O", 0.8167, 0.1489, 0.9624], ["Hf", 0.822, 0.0013, 0.6864], ["O", 0.0615, 0.0207, 0.7552], ["O", 0.5996, 0.3974, 0.9216], ["O", 0.318, 0.1666, 0.6382], ["Si", 0.0714, 0.9657, 0.8457], ["O", 0.8327, 0.6748, 0.6391], ["O", 0.4021, 0.5592, 0.8017], ["O", 0.5119, 0.4999, 0.6365], ["Hf", 0.8484, 0.8331, 0.8972], ["O", 0.5981, 0.9309, 0.6785], ["O", 0.8953, 0.6566, 0.9068], ["O", 0.2053, 0.6618, 0.8216], ["Hf", 0.2229, 0.4842, 0.9302], ["O", 0.5242, 0.8136, 0.7724], ["O", 0.5184, 0.403, 0.6969], ["Hf", 0.9899, 0.3366, 0.6667], ["Hf", 0.1018, 0.7446, 0.8925], ["O", 0.8066, 0.3485, 0.9037], ["O", 0.8055, 0.9783, 0.7274], ["Si", 0.4516, 0.2458, 0.7103], ["O", 0.4228, 0.3409, 0.8221], ["Hf", 0.4069, 0.7366, 0.8166], ["Si", 0.004, 0.8994, 0.7804], ["O", 0.1622, 0.3149, 0.8171], ["Hf", 0.3876, 0.8251, 0.9339], ["O", 0.1839, 0.8446, 0.9635], ["O", 0.8294, 0.8177, 0.7807], ["O", 0.8297, 0.9828, 0.9182], ["Hf", 0.3621, 0.2926, 0.8744], ["O", 0.3257, 0.6581, 0.9646], ["Si", 0.6473, 0.2412, 0.757], ["O", 0.9799, 0.4995, 0.9634], ["Si", 0.136, 0.7467, 0.7466], ["O", 0.103, 0.784, 0.7149], ["O", 0.3951, 0.4892, 0.8672], ["Si", 0.9468, 0.3822, 0.8814], ["O", 0.4324, 0.9362, 0.8042], ["O", 0.4889, 0.4769, 0.9638], ["O", 0.4888, 0.1388, 0.6927], ["Hf", 0.1429, 0.2119, 0.7382], ["O", 0.0042, 0.491, 0.6397], ["O", 0.9981, 0.0221, 0.6355], ["O", 0.5955, 0.0661, 0.7543], ["Si", 0.7309, 0.0108, 0.9405], ["Hf", 0.0015, 0.76, 0.6762], ["Hf", 0.2038, 0.0091, 0.9387], ["O", 0.3837, 0.1802, 0.9138], ["O", 0.0072, 0.5455, 0.8664], ["Hf", 0.5888, 0.2057, 0.9054], ["O", 0.4933, 0.9988, 0.635], ["O", 0.0477, 0.0108, 0.9637], ["O", 0.4709, 0.9813, 0.9655], ["Si", 0.4408, 0.3435, 0.9395], ["O", 0.8868, 0.2621, 0.8557], ["O", 0.6503, 0.6847, 0.8878], ["Hf", 0.9601, 0.2674, 0.815], ["O", 0.046, 0.199, 0.6923], ["O", 0.4212, 0.6712, 0.9112], ["O", 0.3917, 0.6958, 0.6411], ["Hf", 0.1554, 0.1311, 0.6644], ["O", 0.1771, 0.6491, 0.9191], ["O", 0.0743, 0.985, 0.8107], ["O", 0.6629, 0.3221, 0.6401], ["O", 0.7864, 0.5542, 0.8282], ["Hf", 0.6514, 0.5505, 0.6698], ["O", 0.164, 0.3524, 0.9644], ["O", 0.0551, 0.7765, 0.7765], ["O", 0.6513, 0.8642, 0.9621], ["Hf", 0.8213, 0.5044, 0.94], ["O", 0.1438, 0.831, 0.641], ["Hf", 0.0038, 0.6192, 0.8219], ["O", 0.0771, 0.577, 0.7526], ["O", 0.6098, 0.027, 0.9191], ["O", 0.5458, 0.2606, 0.8654], ["O", 0.9145, 0.9248, 0.8587], ["O", 0.8288, 0.5977, 0.6921], ["Si", 0.5466, 0.7831, 0.6588], ["O", 0.3051, 0.9164, 0.9085], ["O", 0.8266, 0.088, 0.795], ["O", 0.3504, 0.1997, 0.9645], ["Si", 0.9809, 0.4185, 0.7368], ["O", 0.6803, 0.8503, 0.635], ["O", 0.0902, 0.8205, 0.8506], ["Si", 0.4905, 0.653, 0.88], ["O", 0.8057, 0.3446, 0.7432], ["O", 0.0262, 0.452, 0.7027], ["Hf", 0.621, 0.3653, 0.825], ["O", 0.6041, 0.7041, 0.6814], ["O", 0.8249, 0.6585, 0.9645], ["Hf", 0.6227, 0.1387, 0.664], ["O", 0.3302, 0.3687, 0.9175], ["O", 0.5166, 0.2582, 0.7433], ["O", 0.4901, 0.766, 0.8562], ["O", 0.1977, 0.1162, 0.86], ["O", 0.3097, 0.8517, 0.7513], ["O", 0.8035, 0.1871, 0.6888], ["Hf", 0.7405, 0.9307, 0.7673], ["O", 0.986, 0.9356, 0.685], ["O", 0.1502, 0.3144, 0.6408], ["O", 0.6443, 0.2695, 0.7919]]}, "structure_after_r2scan": {"lattice_angstrom": [[9.228, 5.328, 0.0], [-9.228, 5.328, 0.0], [0.0, 0.0, 45.519]], "sites_fractional": [["Si", 0.0025, 0.4995, 0.6039], ["Si", 0.164, 0.8336, 0.605], ["Si", 0.9992, 0.0024, 0.6001], ["Si", 0.1659, 0.3299, 0.6033], ["Si", 0.3452, 0.6717, 0.6045], ["Si", 0.3331, 0.1663, 0.6021], ["Si", 0.5023, 0.4984, 0.6014], ["Si", 0.6712, 0.8362, 0.5991], ["Si", 0.498, 0.9988, 0.5998], ["Si", 0.6665, 0.3316, 0.6036], ["Si", 0.834, 0.6686, 0.6029], ["Si", 0.8326, 0.1669, 0.6005], ["C", 0.172, 0.6685, 0.5916], ["C", 0.3296, 0.998, 0.5886], ["C", 0.1683, 0.1682, 0.5877], ["C", 0.3332, 0.4996, 0.5901], ["C", 0.5021, 0.8336, 0.5872], ["C", 0.5011, 0.3314, 0.5884], ["C", 0.6682, 0.6668, 0.5876], ["C", 0.8347, 0.0026, 0.5867], ["C", 0.6665, 0.1675, 0.5877], ["C", 0.8351, 0.5003, 0.59], ["C", 0.0, 0.8338, 0.5887], ["C", 0.0021, 0.3341, 0.5887], ["Si", 0.1681, 0.6672, 0.5482], ["Si", 0.3316, 0.9992, 0.5471], ["Si", 0.1672, 0.1674, 0.5466], ["Si", 0.3326, 0.4998, 0.5475], ["Si", 0.4996, 0.8326, 0.5463], ["Si", 0.5003, 0.3325, 0.547], ["Si", 0.6672, 0.6663, 0.5466], ["Si", 0.8335, 0.0006, 0.5459], ["Si", 0.6667, 0.1674, 0.5466], ["Si", 0.8334, 0.4998, 0.5477], ["Si", 0.0001, 0.8331, 0.5471], ["Si", 0.0007, 0.3337, 0.547], ["C", 0.1667, 0.5, 0.533], ["C", 0.3333, 0.8333, 0.533], ["C", 0.1667, 1.0, 0.533], ["C", 0.3333, 0.3333, 0.533], ["C", 0.5, 0.6667, 0.533], ["C", 0.5, 0.1667, 0.533], ["C", 0.6667, 0.5, 0.533], ["C", 0.8333, 0.8333, 0.533], ["C", 0.6667, 1.0, 0.533], ["C", 0.8333, 0.3333, 0.533], ["C", 0.0, 0.6667, 0.533], ["C", 0.0, 0.1667, 0.533], ["Si", 0.1667, 0.5, 0.4914], ["Si", 0.3333, 0.8333, 0.4914], ["Si", 0.1667, 1.0, 0.4914], ["Si", 0.3333, 0.3333, 0.4914], ["Si", 0.5, 0.6667, 0.4914], ["Si", 0.5, 0.1667, 0.4914], ["Si", 0.6667, 0.5, 0.4914], ["Si", 0.8333, 0.8333, 0.4914], ["Si", 0.6667, 1.0, 0.4914], ["Si", 0.8333, 0.3333, 0.4914], ["Si", 0.0, 0.6667, 0.4914], ["Si", 0.0, 0.1667, 0.4914], ["C", 0.1667, 0.6667, 0.4776], ["C", 0.3333, 0.0, 0.4776], ["C", 0.1667, 0.1667, 0.4776], ["C", 0.3333, 0.5, 0.4776], ["C", 0.5, 0.8333, 0.4776], ["C", 0.5, 0.3333, 0.4776], ["C", 0.6667, 0.6667, 0.4776], ["C", 0.8333, 0.0, 0.4776], ["C", 0.6667, 0.1667, 0.4776], ["C", 0.8333, 0.5, 0.4776], ["C", 0.0, 0.8333, 0.4776], ["C", 0.0, 0.3333, 0.4776], ["Si", 0.1667, 0.6667, 0.4361], ["Si", 0.3333, 0.0, 0.4361], ["Si", 0.1667, 0.1667, 0.4361], ["Si", 0.3333, 0.5, 0.4361], ["Si", 0.5, 0.8333, 0.4361], ["Si", 0.5, 0.3333, 0.4361], ["Si", 0.6667, 0.6667, 0.4361], ["Si", 0.8333, 0.0, 0.4361], ["Si", 0.6667, 0.1667, 0.4361], ["Si", 0.8333, 0.5, 0.4361], ["Si", 0.0, 0.8333, 0.4361], ["Si", 0.0, 0.3333, 0.4361], ["C", 1.0, 0.5, 0.4224], ["C", 0.1667, 0.8333, 0.4224], ["C", 0.0, 0.0, 0.4224], ["C", 0.1667, 0.3333, 0.4224], ["C", 0.3333, 0.6667, 0.4224], ["C", 0.3333, 0.1667, 0.4224], ["C", 0.5, 0.5, 0.4224], ["C", 0.6667, 0.8333, 0.4224], ["C", 0.5, 1.0, 0.4224], ["C", 0.6667, 0.3333, 0.4224], ["C", 0.8333, 0.6667, 0.4224], ["C", 0.8333, 0.1667, 0.4224], ["Si", 1.0, 0.5, 0.3808], ["Si", 0.1667, 0.8333, 0.3808], ["Si", 0.0, 0.0, 0.3808], ["Si", 0.1667, 0.3333, 0.3808], ["Si", 0.3333, 0.6667, 0.3808], ["Si", 0.3333, 0.1667, 0.3808], ["Si", 0.5, 0.5, 0.3808], ["Si", 0.6667, 0.8333, 0.3808], ["Si", 0.5, 1.0, 0.3808], ["Si", 0.6667, 0.3333, 0.3808], ["Si", 0.8333, 0.6667, 0.3808], ["Si", 0.8333, 0.1667, 0.3808], ["C", 0.1667, 0.6667, 0.3669], ["C", 0.3333, 0.0, 0.3669], ["C", 0.1667, 0.1667, 0.3669], ["C", 0.3333, 0.5, 0.3669], ["C", 0.5, 0.8333, 0.3669], ["C", 0.5, 0.3333, 0.3669], ["C", 0.6667, 0.6667, 0.3669], ["C", 0.8333, 0.0, 0.3669], ["C", 0.6667, 0.1667, 0.3669], ["C", 0.8333, 0.5, 0.3669], ["C", 0.0, 0.8333, 0.3669], ["C", 0.0, 0.3333, 0.3669], ["H", 0.1667, 0.6667, 0.3434], ["H", 0.3333, 0.0, 0.3434], ["H", 0.1667, 0.1667, 0.3434], ["H", 0.3333, 0.5, 0.3434], ["H", 0.5, 0.8333, 0.3434], ["H", 0.5, 0.3333, 0.3434], ["H", 0.6667, 0.6667, 0.3434], ["H", 0.8333, 0.0, 0.3434], ["H", 0.6667, 0.1667, 0.3434], ["H", 0.8333, 0.5, 0.3434], ["H", 0.0, 0.8333, 0.3434], ["H", 0.0, 0.3333, 0.3434], ["Si", 0.9953, 0.4982, 0.9994], ["Si", 0.1667, 0.8313, 0.0], ["Si", 0.0087, 0.0007, 0.9987], ["Si", 0.1638, 0.3347, 0.0001], ["Si", 0.331, 0.6622, 0.0009], ["Si", 0.337, 0.1745, 0.0019], ["Si", 0.4979, 0.4966, 0.9999], ["Si", 0.663, 0.8369, 0.9987], ["Si", 0.4932, 0.9967, 0.0004], ["Si", 0.6682, 0.3294, 0.001], ["Si", 0.8302, 0.6651, 0.0], ["Si", 0.8307, 0.1627, 0.9989], ["C", 0.1649, 0.6643, 0.0134], ["C", 0.3303, 0.0023, 0.0139], ["C", 0.1678, 0.1699, 0.0138], ["C", 0.3329, 0.498, 0.0141], ["C", 0.4968, 0.8317, 0.0139], ["C", 0.5038, 0.3352, 0.0146], ["C", 0.6632, 0.6683, 0.012], ["C", 0.8363, 0.9985, 0.012], ["C", 0.6644, 0.1611, 0.0137], ["C", 0.8316, 0.4997, 0.0144], ["C", 0.9994, 0.8309, 0.0132], ["C", 0.9953, 0.3312, 0.013], ["Si", 0.1658, 0.666, 0.0551], ["Si", 0.3327, 0.0005, 0.0555], ["Si", 0.1666, 0.1672, 0.0553], ["Si", 0.3334, 0.4996, 0.0554], ["Si", 0.4996, 0.8329, 0.0553], ["Si", 0.5008, 0.3338, 0.0558], ["Si", 0.6657, 0.6672, 0.0547], ["Si", 0.8341, 0.9995, 0.0545], ["Si", 0.6664, 0.1654, 0.0552], ["Si", 0.8333, 0.5, 0.0554], ["Si", 0.9999, 0.8328, 0.055], ["Si", 0.9986, 0.3326, 0.0549], ["C", 0.1667, 0.5, 0.069], ["C", 0.3333, 0.8333, 0.069], ["C", 0.1667, 1.0, 0.069], ["C", 0.3333, 0.3333, 0.069], ["C", 0.5, 0.6667, 0.069], ["C", 0.5, 0.1667, 0.069], ["C", 0.6667, 0.5, 0.069], ["C", 0.8333, 0.8333, 0.069], ["C", 0.6667, 1.0, 0.069], ["C", 0.8333, 0.3333, 0.069], ["C", 0.0, 0.6667, 0.069], ["C", 0.0, 0.1667, 0.069], ["Si", 0.1667, 0.5, 0.1106], ["Si", 0.3333, 0.8333, 0.1106], ["Si", 0.1667, 1.0, 0.1106], ["Si", 0.3333, 0.3333, 0.1106], ["Si", 0.5, 0.6667, 0.1106], ["Si", 0.5, 0.1667, 0.1106], ["Si", 0.6667, 0.5, 0.1106], ["Si", 0.8333, 0.8333, 0.1106], ["Si", 0.6667, 1.0, 0.1106], ["Si", 0.8333, 0.3333, 0.1106], ["Si", 0.0, 0.6667, 0.1106], ["Si", 0.0, 0.1667, 0.1106], ["C", 0.1667, 0.6667, 0.1245], ["C", 0.3333, 0.0, 0.1245], ["C", 0.1667, 0.1667, 0.1245], ["C", 0.3333, 0.5, 0.1245], ["C", 0.5, 0.8333, 0.1245], ["C", 0.5, 0.3333, 0.1245], ["C", 0.6667, 0.6667, 0.1245], ["C", 0.8333, 0.0, 0.1245], ["C", 0.6667, 0.1667, 0.1245], ["C", 0.8333, 0.5, 0.1245], ["C", 0.0, 0.8333, 0.1245], ["C", 0.0, 0.3333, 0.1245], ["Si", 0.1667, 0.6667, 0.166], ["Si", 0.3333, 0.0, 0.166], ["Si", 0.1667, 0.1667, 0.166], ["Si", 0.3333, 0.5, 0.166], ["Si", 0.5, 0.8333, 0.166], ["Si", 0.5, 0.3333, 0.166], ["Si", 0.6667, 0.6667, 0.166], ["Si", 0.8333, 0.0, 0.166], ["Si", 0.6667, 0.1667, 0.166], ["Si", 0.8333, 0.5, 0.166], ["Si", 0.0, 0.8333, 0.166], ["Si", 0.0, 0.3333, 0.166], ["C", 1.0, 0.5, 0.1797], ["C", 0.1667, 0.8333, 0.1797], ["C", 0.0, 0.0, 0.1797], ["C", 0.1667, 0.3333, 0.1797], ["C", 0.3333, 0.6667, 0.1797], ["C", 0.3333, 0.1667, 0.1797], ["C", 0.5, 0.5, 0.1797], ["C", 0.6667, 0.8333, 0.1797], ["C", 0.5, 1.0, 0.1797], ["C", 0.6667, 0.3333, 0.1797], ["C", 0.8333, 0.6667, 0.1797], ["C", 0.8333, 0.1667, 0.1797], ["Si", 1.0, 0.5, 0.2213], ["Si", 0.1667, 0.8333, 0.2213], ["Si", 0.0, 0.0, 0.2213], ["Si", 0.1667, 0.3333, 0.2213], ["Si", 0.3333, 0.6667, 0.2213], ["Si", 0.3333, 0.1667, 0.2213], ["Si", 0.5, 0.5, 0.2213], ["Si", 0.6667, 0.8333, 0.2213], ["Si", 0.5, 1.0, 0.2213], ["Si", 0.6667, 0.3333, 0.2213], ["Si", 0.8333, 0.6667, 0.2213], ["Si", 0.8333, 0.1667, 0.2213], ["C", 0.1667, 0.6667, 0.2351], ["C", 0.3333, 0.0, 0.2351], ["C", 0.1667, 0.1667, 0.2351], ["C", 0.3333, 0.5, 0.2351], ["C", 0.5, 0.8333, 0.2351], ["C", 0.5, 0.3333, 0.2351], ["C", 0.6667, 0.6667, 0.2351], ["C", 0.8333, 0.0, 0.2351], ["C", 0.6667, 0.1667, 0.2351], ["C", 0.8333, 0.5, 0.2351], ["C", 0.0, 0.8333, 0.2351], ["C", 0.0, 0.3333, 0.2351], ["H", 0.1667, 0.6667, 0.2586], ["H", 0.3333, 0.0, 0.2586], ["H", 0.1667, 0.1667, 0.2586], ["H", 0.3333, 0.5, 0.2586], ["H", 0.5, 0.8333, 0.2586], ["H", 0.5, 0.3333, 0.2586], ["H", 0.6667, 0.6667, 0.2586], ["H", 0.8333, 0.0, 0.2586], ["H", 0.6667, 0.1667, 0.2586], ["H", 0.8333, 0.5, 0.2586], ["H", 0.0, 0.8333, 0.2586], ["H", 0.0, 0.3333, 0.2586], ["O", 0.0716, 0.9085, 0.9067], ["Si", 0.3165, 0.3686, 0.8015], ["O", 0.8285, 0.1707, 0.6369], ["O", 0.9398, 0.4152, 0.8053], ["Si", 0.4538, 0.9087, 0.7707], ["O", 0.2885, 0.2996, 0.7687], ["O", 0.6763, 0.3255, 0.9654], ["O", 0.2745, 0.1711, 0.7084], ["O", 0.0307, 0.2952, 0.7507], ["O", 0.066, 0.3658, 0.9019], ["O", 0.8186, 0.1453, 0.9624], ["Hf", 0.8195, 0.9885, 0.6863], ["O", 0.0568, 0.0053, 0.7551], ["O", 0.5963, 0.3901, 0.9219], ["O", 0.3174, 0.1629, 0.638], ["Si", 0.0728, 0.9533, 0.8457], ["O", 0.832, 0.6698, 0.6391], ["O", 0.3983, 0.5418, 0.8015], ["O", 0.5127, 0.4974, 0.6364], ["Hf", 0.8522, 0.8254, 0.8981], ["O", 0.5969, 0.9231, 0.6786], ["O", 0.8972, 0.6489, 0.9067], ["O", 0.2039, 0.642, 0.8234], ["Hf", 0.2224, 0.4769, 0.9306], ["O", 0.5249, 0.7999, 0.7738], ["O", 0.5184, 0.3942, 0.697], ["Hf", 0.9905, 0.328, 0.6662], ["Hf", 0.105, 0.7368, 0.8925], ["O", 0.8047, 0.3396, 0.9045], ["O", 0.8, 0.962, 0.7275], ["Si", 0.452, 0.2366, 0.7104], ["O", 0.4224, 0.3267, 0.8224], ["Hf", 0.4052, 0.7188, 0.8171], ["Si", 0.0029, 0.8858, 0.7806], ["O", 0.1604, 0.2993, 0.8182], ["Hf", 0.3909, 0.8185, 0.9342], ["O", 0.1834, 0.8388, 0.9636], ["O", 0.8282, 0.8034, 0.7815], ["O", 0.8351, 0.9765, 0.919], ["Hf", 0.363, 0.28, 0.8745], ["O", 0.327, 0.6531, 0.9647], ["Si", 0.6434, 0.2257, 0.7575], ["O", 0.9802, 0.496, 0.9635], ["Si", 0.1329, 0.7306, 0.7467], ["O", 0.1015, 0.7713, 0.7152], ["O", 0.4023, 0.4792, 0.8675], ["Si", 0.9436, 0.3711, 0.8822], ["O", 0.4238, 0.9163, 0.8049], ["O", 0.4873, 0.4749, 0.9638], ["O", 0.4904, 0.131, 0.6927], ["Hf", 0.1405, 0.1966, 0.7379], ["O", 0.0047, 0.4863, 0.64], ["O", 0.9951, 0.0178, 0.6357], ["O", 0.5891, 0.0504, 0.7552], ["Si", 0.7353, 0.0059, 0.9408], ["Hf", 0.0003, 0.7478, 0.6758], ["Hf", 0.2046, 0.0032, 0.9392], ["O", 0.3818, 0.1698, 0.9131], ["O", 0.0043, 0.5335, 0.8671], ["Hf", 0.5859, 0.1957, 0.9067], ["O", 0.4935, 0.9948, 0.635], ["O", 0.0502, 0.0071, 0.9638], ["O", 0.4703, 0.9797, 0.9649], ["Si", 0.4406, 0.3412, 0.9401], ["O", 0.8843, 0.2496, 0.8567], ["O", 0.6538, 0.6771, 0.8892], ["Hf", 0.9581, 0.2512, 0.8162], ["O", 0.0457, 0.1873, 0.6924], ["O", 0.4209, 0.6616, 0.911], ["O", 0.392, 0.6909, 0.641], ["Hf", 0.1537, 0.1208, 0.6639], ["O", 0.1787, 0.642, 0.9192], ["O", 0.0739, 0.9728, 0.8107], ["O", 0.6614, 0.3183, 0.6401], ["O", 0.787, 0.5405, 0.828], ["Hf", 0.6511, 0.5403, 0.6693], ["O", 0.163, 0.3466, 0.9646], ["O", 0.0564, 0.765, 0.7768], ["O", 0.6512, 0.8599, 0.9622], ["Hf", 0.8214, 0.4993, 0.9402], ["O", 0.1435, 0.8291, 0.6409], ["Hf", 0.0043, 0.6044, 0.8221], ["O", 0.0681, 0.5602, 0.7532], ["O", 0.6143, 0.0195, 0.9192], ["O", 0.548, 0.2511, 0.8663], ["O", 0.9164, 0.9117, 0.8592], ["O", 0.8285, 0.5835, 0.6915], ["Si", 0.5463, 0.776, 0.6587], ["O", 0.3097, 0.9088, 0.9083], ["O", 0.8267, 0.0751, 0.7952], ["O", 0.3525, 0.1967, 0.9644], ["Si", 0.9772, 0.4023, 0.7369], ["O", 0.6802, 0.8468, 0.635], ["O", 0.0935, 0.8097, 0.8505], ["Si", 0.4943, 0.6429, 0.8805], ["O", 0.8022, 0.3257, 0.7436], ["O", 0.0241, 0.439, 0.7029], ["Hf", 0.621, 0.3523, 0.8256], ["O", 0.6082, 0.6987, 0.6811], ["O", 0.8228, 0.6537, 0.9642], ["Hf", 0.6247, 0.1332, 0.6636], ["O", 0.3277, 0.3592, 0.9178], ["O", 0.5161, 0.2471, 0.7435], ["O", 0.4949, 0.7539, 0.8562], ["O", 0.1994, 0.1033, 0.8601], ["O", 0.3074, 0.8268, 0.7519], ["O", 0.8041, 0.1755, 0.6886], ["Hf", 0.7401, 0.9163, 0.7677], ["O", 0.9825, 0.9217, 0.6848], ["O", 0.1499, 0.3088, 0.6406], ["O", 0.642, 0.2555, 0.7924]]}, "definitions": "The barrier for holes is the channel's valence edge less the insulator's, and that for electrons is the insulator's conduction edge less the channel's. By our own rule, the glass's valence edge passes over one filled level for every 20 anions, which in oxides usually puts it 0.2 to 0.7 eV under the highest, and with nitrogen can put it further. Its conduction edge passes over up to as many empty levels that are spread over fewer than ten atoms.", "notes_on_the_results": {"known_limit": "Against 12 measured cases on GaN and SiC, ten of this method's conduction edges were within about 0.8 eV, as often high as low. MgO's was about 3 eV too low, and that of an oxide of Al and Ti 1.5 eV too high. So a change in the barrier for electrons between insulators was no better than predicting none. "}, "run_times": ["r²SCAN and HSE06 on the channel's crystal (8 atoms): 8 s on 16 vCPUs (Intel Xeon).", "melt, quench and vibrations of the glass with PET-MAD, 6 runs (105 atoms): 1,187 to 1,259 s each on 4 vCPUs (Intel Xeon).", "r²SCAN relaxation of the glass in the DFT code, 6 runs (105 atoms): 178 to 429 s each on 16 vCPUs (AMD EPYC, Intel Xeon).", "levels of the glass in the DFT code, once with HSE06 and twice with dielectric-dependent PBE0, 6 runs (105 atoms): 356 to 573 s each on 16 vCPUs (AMD EPYC, Intel Xeon).", "melt and quench of the insulator on the channel with PET-MAD, 10 runs (279 atoms): 762 to 1,718 s each on 16 vCPUs (AMD EPYC, Intel Xeon).", "r²SCAN relaxation of the stack in the DFT code, 10 runs (375 atoms): 194 to 425 s each on 16 vCPUs (AMD EPYC, Intel Xeon)."]}